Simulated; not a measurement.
{"formula": "BaCaGa4O8", "space_group": "Imm2", "property": "point defect", "of": {"defect": "Ga vacancy"}, "method": {"name": "r²SCAN supercell at one k-point, searched from several starting structures in PBEsol, corrected for its size, and set against HSE06's band edges", "program": "VASP 6.6.1, with our DFT code for the band edges and the permittivity, and pydefect 0.10.1 for the correction"}, "notes": ["Charges from +3 to −3 were calculated, in a supercell of 56 atoms whose images lie 9.7 Å apart. There, at one mean-value k-point, away from Γ, VASP relaxed 59 defect structures with PBEsol, and then, with r²SCAN, the best at each charge that the defect held. A relaxation stops, often at its first step in the second functional, once it is predicted to gain under 4 meV more in the first or 8 meV in the second, and that gain is counted. One that runs out of steps may have up to 50 meV left. The size correction (after Kumagai and Oba) uses a static permittivity of 10.9 to 11.9 by axis.", "The remaining notes are on the crystal's structure and ground state.", "The gap in r²SCAN is typically 20 to 30% too narrow, by our tests."], "caution": "Some of these results are doubtful; see the notes after them.", "values": {"host_band_gap_eV": 4.93, "stable_charges": [3, 2, 1, -1, -2, -3], "transition_levels": [{"charges": "+3/+2", "above_valence_band_eV": 0.55, "below_conduction_band_eV": 4.37}, {"charges": "+2/+1", "above_valence_band_eV": 1.2, "below_conduction_band_eV": 3.73}, {"charges": "+1/-1", "above_valence_band_eV": 2.23, "below_conduction_band_eV": 2.7}, {"charges": "-1/-2", "above_valence_band_eV": 2.84, "below_conduction_band_eV": 2.08}, {"charges": "-2/-3", "above_valence_band_eV": 3.16, "below_conduction_band_eV": 1.76}], "formation_energy_with_fermi_level_at_valence_band_top_eV": {"+3": 1.27, "+2": 1.82, "+1": 3.02, "0": 5.39, "-1": 7.48, "-2": 10.32, "-3": 13.49}, "formation_energy_with_fermi_level_in_mid_gap_eV": 5.02, "growth_for_these_energies": {"favours_the_defect": "most", "chemical_potentials_from_elements_at_0_K_eV": {"Ga": -3.82}, "in_equilibrium_with": ["O₂ gas at 1000 K and 1 bar", "solid BaGa₂O₄ (structure by analogy)", "solid CaO from the Materials Project"]}, "opposite_growth": {"chemical_potentials_from_elements_at_0_K_eV": {"Ga": 0.0}, "in_equilibrium_with": ["elemental Ga"], "adds_to_formation_energy_eV": 3.82}, "unpaired_electrons": {"+3": 0, "+2": 1, "+1": 0, "-1": 0, "-2": 1, "-3": 0}, "capture_of_a_carrier": {"charge_before": 1, "captures": "electron", "zero_phonon_line_eV": 2.56, "relaxation_energy_eV": 2.91, "mean_phonon_energy_meV": null, "huang_rhys_factor": null, "classical_barrier_to_nonradiative_capture_eV": null, "emission_peak_if_radiative_eV": null, "emission_width_at_300_K_eV": null}}, "structure": {"cell": {"a": 8.235, "b": 9.185, "c": 5.159}, "sites": [["Ba", "2a", 0, 0, 0], ["Ca", "2b", 0, 0.5, 0.4207], ["Ga", "8e", 0.2084, 0.3325, 0.9495], ["O", "4c", 0.1925, 0, 0.5633], ["O", "4d", 0, 0.3262, 0.0786], ["O", "8e", 0.2047, 0.3345, 0.5918]], "relaxed_in": "r²SCAN", "starting_structure": "a measured one from the Crystallography Open Database"}, "ground_state": {"method": "r²SCAN", "program": "our DFT code", "energy_above_hull_meV_per_atom": 0, "magnetic_order": "none"}, "notes_on_the_results": {"notes": ["Aligned by the mean electrostatic potential, HSE06's valence-band top lies 0.77 eV below r²SCAN's, and its conduction-band bottom 0.34 eV above r²SCAN's, whose gap is 3.81 eV with the supercell's settings. Unless it is said below, a deep level stays put while those edges move, so its depth changes by that edge's shift.", "The level (+1/−1) takes more than one electron at once (negative U), and there the charge 0 lies 0.14 eV higher.", "At a charge of −3, one O atom nearby moves 1.7 Å, and then has 1 Ga at 1.79 Å, 1 Ca at 2.37 Å and 1 Ba at 2.49 Å, while 2 other O atoms move 1.3 to 1.5 Å. At a charge of −2, with one unpaired electron and 82% of the atoms' spin on two O, its 4 nearest O (at first 1.84 Å away) move by 0.1 to 0.7 Å outwards. At a charge of −1, one O atom nearby moves 1.2 Å, and then has 1 O at 1.48 Å, while one other O atom moves 0.9 Å away from the site. At a charge of +1, one O atom nearby moves 2.6 Å, into the empty site, and then has 2 O at 1.43 to 1.49 Å. At a charge of +2, with one unpaired electron and 61% of the atoms' spin on one O, one O atom nearby moves 1.9 Å, into the empty site, and then has 2 O at 1.43 Å.", "At a charge of +1 the defect can capture an electron from the conduction-band bottom, which frees 2.56 eV. The atoms then rearrange, by 13.5 amu^½ Å in mass-weighted distance, and give 2.91 eV to phonons, which is more than that, so it gives off no light. Of that relaxation, 0.34 eV is the correction for the cell's size, mostly for the ions' polarisation beyond it. The motion and its forces are only those within the cell. An atom moves by 1.5 Å or more, so that distance is too long if a like site lies nearer. By the forces that set off that motion, the phonons' mean energy is 22 meV, and so the Huang–Rhys factor is 130. The two states' parabolas cross 0.01 eV up, which is the classical barrier to capture without light. Any error in HSE06's gap passes into these energies. This capture is at the level (+1/0), 2.37 eV above the valence-band top and 2.56 eV below the conduction-band bottom. That isn't among the levels above, since the state at a charge of 0 misses being stable by 0.14 eV where it comes nearest. In that state, with one unpaired electron and 76% of the atoms' spin on one O, one O atom nearby moves 1.4 Å, and then has 1 O at 1.45 Å, while one other O atom moves 0.9 Å away from the site. One pair of parabolas doesn't describe so long a move, so the phonons' energy, the Huang–Rhys factor and the barrier can't be trusted. In our tests in GaN, this method's emission peaks were 0.15 to 0.9 eV too low.", "At a charge of +1 and −1 at least one starting structure didn't settle, or rearranged the whole cell, and is left out. At a charge of −1 or above, the vacancy's holes can bond the anions around it in many ways. So further starting structures brought those anions together, or moved one towards the empty site. The most promising new structures, if any, were also relaxed in r²SCAN, and count where it finds them clearly lower. A still lower one isn't ruled out.", "O₂ is taken as no richer than at 1000 K and 1 bar, and all else is at 0 K. With the Fermi level less than 0.43 eV below the conduction-band bottom its energy is below zero, so it would form until it had pushed the Fermi level back.", "The size correction reaches 2.2 eV, so the energy at a charge of −3 is less sure. The level (+3/+2) lies inside r²SCAN's own valence band, and would leave the gap if it moved with that edge to HSE06's. By this method, the last hole at a charge of +3 is bound hardly more deeply, if at all, than one that traps itself in the perfect crystal, which gains 1.00 eV with its self-interaction avoided. So it may belong or pass to the host, and that charge may not be stable. Its structure at a charge of +3 isn't described here, and may differ by bonds that are broken or made. Only the nearest neighbours are listed, so longer bonds may be left out. HSE06 often makes so wide a gap too narrow, by a few tenths of an eV or, in the widest, by over 2 eV, so levels may lie further from one edge or both than is given, and one just inside the true gap may be missed. The edges' error also passes into the formation energies of charged states, and of those with a shallow or localised carrier."], "on_the_method": {"known_error": "This sort of defect wasn't checked systematically, but donors' levels deeper than 0.1 eV were 0.4 eV from measured ones on average, and anion vacancies' 0.6 eV; formation energies were 0.5 eV off for Schottky and Frenkel pairs, nearly all in halides, and a like calculation of neutral oxygen vacancies was 0.8 eV off."}}, "run_times": {"this_property": ["Our DFT code, r²SCAN single point (14 atoms, 45 k-points): 12 s on 4 vCPUs (Intel Xeon).", "Our DFT code, HSE06 single point with band energies (14 atoms, 32 k-points, bands at 1 k-point): 92 s on 16 vCPUs (Intel Xeon).", "Our DFT code, r²SCAN single point with band energies (14 atoms, 144 k-points, bands at 4 k-points): 12 s on 4 vCPUs (AMD EPYC).", "Our DFT code, r²SCAN DFPT Γ-point phonons, permittivity and Born charges with their ground state (14 atoms, 45 k-points, further k-points of its own for the field's response): 32 s on 16 vCPUs (AMD EPYC).", "pydefect, finite-size charge corrections, 67 runs: 2 to 6 s each on 4 vCPUs, summing to 3.2 min.", "Its runs, timed or not, include those on the perfect crystal, and any on an element, but not those behind its hull of competing phases."]}}